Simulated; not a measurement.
{"formula": "Y3NiAl3Sn2", "space_group": "P-62m", "property": "orbital make-up of the electronic states", "method": {"name": "r²SCAN, with Löwdin's projections of the states", "program": "our DFT code", "known_error": "In our tests on 61 crystals, our DFT code and VASP agreed within 0.05 eV on a centre and 1 point on a share nine times in ten, but another choice of orbitals often changes a share by 10 to 60% of itself, and typically moves a centre by 0.1 eV, or by 0.3 for an early metal's d and 0.7 for a metal's p."}, "notes": ["Our DFT code projects the states on free atoms' orbitals, made orthogonal by Löwdin's method, and our own script averages over energy, so counts and shares are approximate.", "A shell's centre is the mean energy of the middle 80% of its filled states, over all its element's atoms, and its marks are the means around their 10% and 90% points. Its count includes its share of the bonds, so a formally empty shell has one too.", "Energies are from the Fermi level, and states are counted down to −12 eV, or −17 for Y 4d, Al 3p, Sn 5s and Sn 5p. A shell may have gaps between its marks, so its centre is a mean and needn't be a level. Weight in a distant band can pull a mark far out, and the centre too.", "Densities of states are of both spins, and are converged to about 5%, except beside narrow peaks and in dips. Those at the Fermi level are averaged over about 0.1 eV, so beside a steep edge they take in its tail.", "The rest of the states lies in shells that aren't named, such as most elements' outer s, or in no orbital, as between the atoms. Most metals' empty p shells aren't projected on, so their neighbours' counts and shares take in part of that weight.", "The d shell of Y is wide enough to take in part of the neighbours' states, so its weight in the filled states and at the Fermi level can be too high.", "These states are calculated without spin–orbit coupling, which would split Sn 5p."], "structure": {"cell": {"a": 7.235, "c": 4.267}, "sites": [["Y", "3f", 0.385, 0, 0], ["Ni", "1a", 0, 0, 0], ["Al", "3g", 0.7831, 0, 0.5], ["Sn", "2d", "1/3", "2/3", 0.5]], "relaxed_in": "r²SCAN", "starting_structure": "a calculated one from the Alexandria database"}, "values": {"filled_shells": {"Y 4d": {"electrons_per_atom": 2.2, "centre_eV": -2.4, "lower_mark_eV": -6.5, "upper_mark_eV": -0.4}, "Ni 3d": {"electrons_per_atom": 8.8, "centre_eV": -2.2, "lower_mark_eV": -3.0, "upper_mark_eV": -1.3}, "Al 3p": {"electrons_per_atom": 2.2, "centre_eV": -3.34, "lower_mark_eV": -7.6, "upper_mark_eV": -1.0}, "Sn 5s": {"electrons_per_atom": 1.2, "centre_eV": -8.05, "lower_mark_eV": -9.3, "upper_mark_eV": -4.2}, "Sn 5p": {"electrons_per_atom": 3.0, "centre_eV": -2.79, "lower_mark_eV": -5.5, "upper_mark_eV": -1.1}}, "states_at_the_fermi_level_per_eV_per_atom": 0.53, "mean_states_per_eV_per_atom_in_ranges_from_the_fermi_level": {"−1.5 to 0 eV": 0.48, "−0.3 to 0 eV": 0.52, "0 to 0.3 eV": 0.5, "0 to 1.5 eV": 0.42}, "shares_at_the_fermi_level_percent": {"Y 4d": 43, "Ni 3d": 19, "Al 3p": 17, "Sn 5p": 11, "Sn 5s": 1, "the rest": 9}, "states_at_the_fermi_level_per_eV_per_atom_of_its_element": {"Y 4d": 0.68, "Ni 3d": 0.92, "Al 3p": 0.27, "Sn 5s": 0.032, "Sn 5p": 0.26}}, "ground_state": {"method": "r²SCAN", "program": "our DFT code", "energy_above_hull_meV_per_atom": 52, "magnetic_order": "none"}, "notes_on_the_results": {"notes": ["Within 1.5 eV of the Fermi level the density of states, per eV and atom and averaged over about 0.1 eV, is highest (1.05) at −1.40 eV. Within 1.5 eV of the Fermi level it is lowest (0.18) at +1.05 eV."]}, "run_times": {"this_property": ["Our DFT code, r²SCAN single point with density of states (9 atoms, 288 k-points, 1,815-point k-mesh for the density of states): 23 s on 16 vCPUs (AMD EPYC)."]}}